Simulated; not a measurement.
{"formula": "ScHf4Co5", "space_group": "P4/mmm", "property": "magnetic ground state among collinear orders", "method": {"name": "r²SCAN", "program": "dft", "known_error": "On metals of V to Ni other than oxides and halides in our tests, it told rightly whether a magnet has a net moment or is an antiferromagnet in 82 of 96, made strong magnets' net moments 14% too large on average, and gave moments to 13 of 22 that have no magnetic order. Its competing phases and elements may have used any of our builds. Put on one zero, their energies agreed within 0.13 meV per atom in nine of ten, but about one magnetic run in fifty ended in another state."}, "notes": ["The moments are spins alone, and a site's is that within a sphere whose radius is about 0.4 of its atom's shortest bond.", "A label such as Hf1 counts that element's sites, in the structure's order.", "The values with spin–orbit coupling rest on a further run, with no atom moved and the spins started along c. All the others leave it out.", "The polarisation is averaged over about 0.1 eV.", "Moments that are too large can reverse the polarisation's sign, as they do in iron.", "r²SCAN puts the magnetic metals Cr, Fe and Co too low in energy beside many of their compounds, so one that has been made can seem unstable, most of all where that element is among its competing phases.", "In our tests r²SCAN made most magnetic metals' net moments too large, a few by over half. A weak moment can be several times too large, and even a large one may not be real."], "caution": "Some of these results are doubtful; see the notes after them.", "structure": {"cell": {"a": 3.167, "c": 15.832}, "sites": [["Sc", "1a", 0, 0, 0], ["Hf", "2g", 0, 0, 0.1988], ["Hf", "2g", 0, 0, 0.3997], ["Co", "1d", 0.5, 0.5, 0.5], ["Co", "2h", 0.5, 0.5, 0.105], ["Co", "2h", 0.5, 0.5, 0.3011]], "relaxed_in": "r²SCAN", "starting_structure": "a calculated one from the Alexandria database"}, "values": {"magnetic_order": "ferromagnetic", "kind_of_order_is_decided_in_this_method": true, "net_moment_μB_per_formula_unit": 4.08, "magnetisation_T": 0.3, "site_moments_μB": {"Sc": -0.27, "Hf1": -0.22, "Hf2": -0.2, "Co1": 1.42, "Co2": 1.31, "Co3": 1.39}, "spin_polarisation_at_fermi_level_percent": 64, "with_spin_orbit": {"sizes_of_spin_moments_μB": {"Sc": 0.27, "Hf": 0.2, "Co": {"from": 1.3, "to": 1.43}}, "net_spin_moment_μB_per_formula_unit": 4.16}, "without_it_on_the_same_k_points": {"sizes_of_spin_moments_μB": {"Sc": 0.27, "Hf": 0.2, "Co": {"from": 1.3, "to": 1.43}}, "net_spin_moment_μB_per_formula_unit": 4.08}, "list_of_orders": [{"order": "parallel spins", "energy_meV_per_magnetic_atom": 0}, {"order": "spins opposed in none of the Co2–Co3 pairs at 3.10 Å, none of the Co1–Co3 pairs at 3.15 Å, none of the Co1–Co1 pairs at 3.17 Å and all of the Co2–Co2 pairs at 3.33 Å", "energy_meV_per_magnetic_atom": 33}, {"order": "spins opposed in all of the Co2–Co3 pairs at 3.10 Å, none of the Co1–Co3 pairs at 3.15 Å, none of the Co1–Co1 pairs at 3.17 Å and none of the Co2–Co2 pairs at 3.33 Å", "energy_meV_per_magnetic_atom": 43}]}, "ground_state": {"method": "r²SCAN", "program": "dft", "energy_above_hull_meV_per_atom": 3}, "notes_on_the_results": {"notes": ["By their coarse meshes of k-points, the list's energies can be several meV off.", "The opposed moments on Sc are too small to count in the order's name, and over 0.5 μB they would make it ferrimagnetic.", "This is the lowest state found from 26 collinear starts. The list's distances and energies, per Co, are from rougher runs with fewer k-points, on the structure relaxed from parallel spins. With the two compared states relaxed and with the full k-points, the best other state of short period (spins opposed in all of the Co2–Co3 pairs at 3.10 Å, none of Co1–Co3 at 3.15 Å, none of Co1–Co1 at 3.17 Å and none of Co2–Co2 at 3.33 Å) lies 38 meV per Co higher. An order that turns over less often, as with two layers up and two down, or unevenly, as with one spin in four, lies closer to parallel spins, at +33 meV per Co in the rougher runs, but isn't counted as the best other state. The list leaves out further states, from +46 up."]}}